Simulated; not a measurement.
{"formula": "MgAgSb", "space_group": "I-4c2", "property": "refractive index and optical absorption", "method": {"name": "r²SCAN by independent particles, moved to HSE06's gap, without excitons, local fields, phonons or spin–orbit coupling", "program": "dft", "known_error": "In our tests on 54 crystals with direct gaps over 1.2 eV, it missed the refractive index measured below the gap by 3% on average, while Abbe numbers were about a quarter too high, and absorption near the edge was often only half the measured."}, "notes": ["The onsets share the error of HSE06's gap. In our tests on 80 compounds of Cu or Ag, HSE06 missed the measured gap by 0.35 eV on average, and was usually too narrow.", "Coordinates of k are in the reciprocal axes of the conventional cell."], "caution": "Some of these results are doubtful; see the notes after them.", "structure": {"cell": {"a": 9.221, "c": 12.653}, "sites": [["Mg", "16i", 0.0276, 0.2809, 0.1133], ["Ag", "4a", 0, 0, 0.25], ["Ag", "4b", 0, 0, 0], ["Ag", "8e", 0.2801, 0.2801, 0.25], ["Sb", "16i", 0.0267, 0.2661, 0.3832]], "relaxed_in": "r²SCAN", "starting_structure": "a measured one from the Crystallography Open Database"}, "values": {"refractive_index_at_long_wavelengths": 4.48, "electronic_permittivity": 20.1, "refractive_index_at_589_nm": 4.86, "refractive_index_at_589_nm_by_polarisation": {"across c": 4.92, "along c": 4.72}, "birefringence_at_long_wavelengths": 0.01, "birefringence_at_589_nm": 0.203, "abbe_number": null, "onset_of_direct_absorption_at_1_per_μm_eV": 0.75, "onset_above_band_gap_eV": 0.45, "onset_of_direct_absorption_at_10_per_μm_eV": 1.34, "direct_absorption_at_589_nm_per_μm": 42, "efficiency_of_an_ideal_solar_cell_0.5_μm_thick_by_direct_absorption_percent": 3.9}, "ground_state": {"method": "r²SCAN", "program": "dft", "energy_above_hull_meV_per_atom": 23, "magnetic_order": "none"}, "notes_on_the_results": {"notes": ["Every transition is moved up by 0.10 eV, which makes the least direct gap 0.75 eV, as in HSE06. The band gap in HSE06 is 0.30 eV, and without phonons nothing is absorbed between the two.", "The transition across r²SCAN's least direct gap, at a point near k = (0, 0, 0.28), is allowed: its Kane energy 2|p|²/m is 1.95 eV, as a mean over polarisations (2.9 across c and 0.00 along c). That is summed over the 2 transitions within about 0.03 eV of the lowest.", "Up to 8 eV, the mean ε₂, smoothed, has peaks of 5.3 at 0.9 eV and 29 at 2.9 eV.", "Light of 589 nm lies above the direct gap, so the index there is the real part of a complex one, which we haven't tested and which can change fast with the wavelength. The mean index doesn't rise from 656 nm to 486, where it is 4.94 and 4.85, so it has no Abbe number.", "Sunlight (AM1.5G) offers 69.0 mA/cm² above the band gap of 0.30 eV, of which a film 500 nm thick on a mirror, with no reflection at its front, absorbs 57.3 by direct transitions. With only the radiative loss of a perfect absorber with that gap, a film's efficiency would be 3.9%.", "Spin–orbit coupling, which is left out, narrows the least direct gap by 0.12 eV, and may move the onsets by as much. A solar cell's efficiency could be far from this one.", "The remaining notes are on the crystal's structure and ground state.", "In r²SCAN, a gap as narrow as this crystal's is often half the real one, or less."]}, "run_times": {"this_property": ["HSE06 single point with band energies, 3 runs (24 atoms, 3×3×3 k-mesh): from 68 s (bands at 7 k-points) to 1.8 min (bands at 10 k-points) on 32 vCPUs, summing to 4.6 min.", "r²SCAN single point with independent-particle optics, 2 runs (24 atoms, 75 k-points): 2.1 min (1 k-point for the optics, 35 empty bands) and 72 min (101 empty bands) on 4 vCPUs (AMD EPYC).", "Together these used 7.4 vCPU-hours."]}}